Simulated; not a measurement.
{"title": "A matched pair for the selective deposition of Mo: MoCl₅, with HCOOH as the inhibitor, on W(110) and on Si₃N₄", "precursor": "MoCl₅ [molybdenum pentachloride]", "inhibitor": "HCOOH [formic acid]", "co-reactant": "H₂ [hydrogen]", "series": ["Selective deposition: each precursor, after HCOOH [formic acid], on two surfaces. The first is bare W(110), and the second is amorphous Si₃N₄ with 4.3 NH₂ and 4.3 NH per nm²", "Selective deposition: MoCl₅ [molybdenum pentachloride], after each inhibitor, on two surfaces. The first is bare W(110), and the second is amorphous Si₃N₄ with 4.3 NH₂ and 4.3 NH per nm²"], "method": "Plane-wave PAW DFT, on periodic slabs. Learned potentials quenched any glass and proposed the poses and paths, and r²SCAN+rVV10 refined the lowest, so it gives the structures, bond lengths and charges. The other functionals' energies are single points on those structures, with hybrids only where the slab has a gap. A lower pose or path may exist, and only a few sorts of first reaction were searched. On a layer those were up to three sorts at what is left of the surface, and one attack on the inhibitor.", "known_errors": "Such calculations failed our test of whether they predict a measured selectivity. A kinetic rule, which we fixed beforehand, turned their energies into a call of growth on one surface, on the other, or with no selectivity. It was right for 22 of 50 published cases (44%), where always saying “no selectivity” is right for 25. Of the 25 selective cases it got 6 and had 3 backwards, and it called 9 of the other 25 selective. Where all the functionals agreed it was right for 19 of 38. On 24 further cases it got 11, as does that same guess. This tests the slabs, the energies and that rule together, and says nothing of any one energy's accuracy. The simpler comparisons of rates that are given here weren't tested themselves, and neither they nor the methods' agreement should be read as a forecast of whether or where a film grows. Each surface is one small, ideal patch, which is taken to stay as it is. A rate is that of the most reactive site that was found, however scarce, so a face with few such sites can seem as reactive as one with many. Steps, grain boundaries, dirt, later reactions, the precursor's decomposition in the gas and the growth of nuclei are left out, so a ratio of first steps' rates isn't a film's selectivity. This method's transition states missed our check against measurements: r²SCAN+rVV10 put 18 of 19, mostly of small molecules on silicon and metals, lower against the gas than experiments do, and was off by 0.38 eV on average (76% of their mean size, or 3.7 decades in a rate at 250 °C), and rev-vdW-DF2 by 0.30 eV (59%). A second check judged r²SCAN+rVV10's mean errors by pass marks that we fixed beforehand. Its measurements are mostly of small molecules, and its desorptions mostly of weakly bound ones, near 200 K. The 55 free-energy barriers to desorption from metals were 22% off, mostly too high, which passes, but is no better than guessing one value for all (rev-vdW-DF2 was 30% off, mostly too low, and misses). Without Au and Ag r²SCAN+rVV10's error is 32%, which would miss. The 31 on bare oxides and graphite were 18% off, which passes (rev-vdW-DF2 was 29% off, and misses). The 20 prefactors of desorption were 1.5 decades off, mostly too high, which only just passes, but is no better than guessing one value for all. The 16 free-energy barriers to a first reaction on metals were 26% off, mostly too low, which misses (rev-vdW-DF2 was 26% off, mostly too low, and misses). The 14 free-energy barriers to a layer's decomposition on metals were 51% off, mostly too high, which misses, and is no better than guessing one value for all (rev-vdW-DF2 was 50% off, and misses). The worst was four times too high, in a perfect layer that left its fragments no free site, and 3 more layers gave no value. The 10 chances that a precursor reacts at a collision were 4.2 decades off, too high in 8, which misses, and is no better than guessing one value for all (rev-vdW-DF2 was 4.0 decades off, too high in 8, and misses). About half of those references are our estimates from the dose that saturates a face, whereas the calculation is for its best site. The 12 chances that H₂ or CH₄ reacts at a collision with a metal were 1.6 decades off, too high in 12, which passes (rev-vdW-DF2 was 1.0 decades off, too high in 10, and passes). The 43 full layers' densities were 27% off, which misses. On metals the outcome was right for 42 of 43 molecules that react on heating, and 18 of 27 that leave whole, which misses. Another 5 of its slowest cases hadn't ended. No rate was checked for a precursor of Mo, Ru or Hf, on a native oxide, or for any precursor on a layer. The Si₃N₄ slab isn't in its lowest form. The values here count from the slab as it was prepared, unless they say otherwise.", "definitions": "Energies are electronic ones, in eV, with no zero-point term. A binding energy, a top and a reaction energy count from the surface and the molecule apart, and are negative where they lie lower. A reaction's top is its highest saddle, or what stands in for one, and its products may lie higher still. Its barrier is that top above the whole molecule's bound state, as it's given. No barrier was searched between that state and the gas or a path's start, so the desorption barrier is taken as the binding's size. A reaction's values are those of the site where its path was followed, and its product may lie lower at another. A table of the fastest reaction's rates takes each method's own fastest at each temperature. But on a layer each reaction's way in from the gas was followed too, and gives the top where it's the harder step. A layer's loss counts from the intact layer, with any co-reactant apart. It's that of one of the better-held molecules, so a weaker one may go sooner, and the last ones later. A method that has no value for it is given r²SCAN+rVV10's in the fates. Those and the uptakes are a freshly dosed layer's, before any co-reactant. A star marks what is bound to the surface, and ·H a molecule or ligand that has taken up a hydrogen.", "rates": {"about": "Rates are by transition-state theory, from each named method's energies on r²SCAN+rVV10's structures, with a value for each temperature. The spread is the range of the methods' logarithms. rev-vdW-DF2 and optB88-vdW are close kin, so their agreement shows little. Gases are ideal, with their translation, rigid rotation, symmetry number and spin. Calculated vibrations are r²SCAN+rVV10's harmonic ones, of the whole molecule and of the surface's light atoms that it engages. A small imaginary one counts as real, and any under 50 cm⁻¹ is raised to that. Vibrations from the clean face are r²SCAN+rVV10's harmonic ones for the same sort of state without the inhibitor, so they leave out any entropy that crowding takes. Estimated vibrations come from a rule of ours, which turns a gas's rigid motions into soft vibrations and is fitted to calculated ones, so their prefactors are only typical ones. On 919 calculated states, most of them outside that fit, it misses the free energy's thermal part by 12% on average (about 13-fold in a rate at 280 °C), and by far more with bulky ligands, so it's shifted to match a like calculated state where there is one. Every site is taken to cover 0.2 nm², to match the calculated one, to ignore its neighbours and to trap each molecule that strikes it while it's empty. Desorption follows from that by detailed balance. “At once” marks a constant over kT/h, about 10¹³ s⁻¹, where this theory fails and no spread is given. A reaction's rate is how fast an unreacted site is converted for good, if that were its only reaction. A product can fall back until its by-product leaves, or until a further step uses it up, which is assumed to take a second. Only the time that a site spends unreacted is counted, so a rate can exceed that step's. A layer's group that leaves as a molecule counts as lost only once it's in the gas. An H atom that splits off an arriving molecule on a metal is assumed not to return. The rate includes the wait for a molecule, so it can't exceed the collisions, and methods that all reach that limit may still differ on the barrier. Tunnelling, other conformers and a weakly bound molecule's free gliding are left out, so the spread isn't the whole error. These are single steps on an ideal face, and not rates of growth.", "celsius": [250, 400, 550], "pressures_Pa": {"inhibitor": 100, "co-reactant": 100}}, "surfaces": {"W(110)": {"is": "bare W(110)", "work_function_eV": {"r²SCAN+rVV10": 4.99}}, "Si₃N₄": {"is": "amorphous Si₃N₄ with 4.3 NH₂ and 4.3 NH per nm²", "note": "This is one patch of 1.2 nm² of one glass, whose sites differ from each other and from other patches'. Its top has tetrahedra that share an edge, which may be unusually reactive.", "slab's_band_edges_from_the_vacuum_eV": {"r²SCAN+rVV10": {"highest_filled": -4.53, "lowest_empty": -0.76}, "HSE06-D3(BJ)": {"highest_filled": -5.15, "lowest_empty": -0.75}}}}, "precursor_on_the_clean_surfaces": {"W(110)": {"cell": "1.13 nm², 64 atoms before the gas, 3×3 k-points and 510 eV", "doubts": ["Some of these results are doubtful; see the notes after them."], "whole_molecule": {"held_by": "4 bonds between its Mo and the face's W and 6 bonds between its Cl and the face's W", "shortest_distances_Å": {"its Mo to the face's W": 2.74, "its Cl to the face's W": 2.42}, "its_most_stretched_bond": "Mo–Cl, by 18%", "bader_charge_of_the_bound_molecule_e": -1.73, "binding_energy_eV": {"r²SCAN+rVV10": -6.79, "rev-vdW-DF2": -6.19, "optB88-vdW": -6.05, "spread": "0.74 eV (11%)"}, "vibrations": "calculated", "desorption": {"log10_prefactor_per_second_at_400_C": 18.0, "log10_rate_constant_per_second": {"r²SCAN+rVV10": [-46.1, -31.8, -22.7], "rev-vdW-DF2": [-40.3, -27.3, -19.1], "optB88-vdW": [-39.0, -26.3, -18.2], "spread": [7.1, 5.5, 4.5]}}}, "fastest_reaction_by_r²SCAN+rVV10_at_400_C": {"equation": "MoCl₅ → MoCl₄* + Cl*", "doubts": ["Some of these results are doubtful; see the notes after them."], "sort": "scission of its Mo–Cl bond", "lengths_at_its_top_Å": {"Mo–Cl, parting": 2.69}, "bader_charge_of_the_gas's_atoms_at_its_end_e": -1.92, "vibrations": "calculated", "log10_prefactor_per_second_at_400_C": 12.5, "notes_on_the_results": {"doubts": ["By r²SCAN+rVV10 at 400 °C its product mostly falls back, so its rate rests on the assumed further step, and would be higher if that is quicker, as when its parts move apart on the metal or one of them desorbs."]}}, "notes_on_the_results": {"doubts": ["The search for poses also met a reacted state (MoCl₅ → MoCl₃* + Cl* + Cl*) at about -7.4 eV in r²SCAN+rVV10, below the bound molecule and every product on the surface that is given. No path to it is given, so the molecule may be held more firmly than these values and rates suggest."]}}, "Si₃N₄": {"cell": "1.16 nm², 105 atoms before the gas, 1×1 k-points and 510 eV", "doubts": ["Some of these results are doubtful; see the notes after them."], "whole_molecule": {"held_by": "1 bond between its Mo and the face's N and 2 hydrogen bonds between its Cl and the face's H", "shortest_distances_Å": {"its Mo to the face's N": 1.88, "its Cl to the face's H": 2.08}, "its_most_stretched_bond": "Mo–Cl, by 10%", "bader_charge_of_the_bound_molecule_e": -0.68, "binding_energy_eV": {"r²SCAN+rVV10": -2.49, "rev-vdW-DF2": -2.27, "optB88-vdW": -2.47, "HSE06-D3(BJ)": -2.83, "spread": "0.56 eV (22%)"}, "vibrations": "calculated", "desorption": {"log10_prefactor_per_second_at_400_C": 18.3, "log10_rate_constant_per_second": {"r²SCAN+rVV10": [-4.3, 0.8, 3.9], "rev-vdW-DF2": [-2.2, 2.4, 5.2], "optB88-vdW": [-4.1, 0.9, 4.1], "HSE06-D3(BJ)": [-7.5, -1.8]}}}, "fastest_reaction_by_r²SCAN+rVV10_at_400_C": {"equation": "N–H* + MoCl₅ → N–MoCl₄* + HCl", "sort": "exchange of its Cl with the face's N–H", "lengths_at_its_top_Å": {"N–H, parting": 3.25, "Mo–Cl, parting": 3.53, "Mo–N, forming": 1.92}, "vibrations": "calculated", "log10_prefactor_per_second_at_400_C": 12.4, "notes_on_the_results": {"doubts": ["At its path's end the HCl has given its proton to another atom, so its desorption energy includes its forming again."]}}, "other_reactions": [{"equation": "MoCl₅ → MoCl₅*, with new covalent bonds", "notes_on_the_results": {"doubts": ["At 400 °C its product mostly falls back."]}}], "notes_on_the_results": {"doubts": ["One of the face's protons moved to, or well towards, another atom under the bound molecule. The binding includes that, and no barrier to it was searched for."]}}}, "inhibitor_on_the_clean_surfaces": {"W(110)": {"cell": "1.13 nm², 64 atoms before the gas, 3×3 k-points and 540 eV", "whole_molecule": {"held_by": "1 bond between its C and the face's W and 3 bonds between its O and the face's W", "shortest_distances_Å": {"its C to the face's W": 2.19, "its O to the face's W": 2.11}, "its_most_stretched_bond": "C–O, by 20%", "bader_charge_of_the_bound_molecule_e": -1.08, "binding_energy_eV": {"r²SCAN+rVV10": -2.1, "rev-vdW-DF2": -1.79, "optB88-vdW": -1.78, "spread": "0.32 eV (15%)"}, "vibrations": "calculated", "desorption": {"log10_prefactor_per_second_at_400_C": 18.0, "log10_rate_constant_per_second": {"r²SCAN+rVV10": [3.0, 5.7], "rev-vdW-DF2": [1.7, 5.3, 7.6], "optB88-vdW": [1.7, 5.4, 7.6]}}}, "fastest_reaction_by_r²SCAN+rVV10_at_400_C": {"equation": "HCOOH → CHO₂* + H*, by C–H scission", "sort": "scission of one of its C–H bonds", "lengths_at_its_top_Å": {"C–H, parting": 1.41}, "bader_charge_of_the_gas's_atoms_at_its_end_e": -1.61, "barrier_eV": {"r²SCAN+rVV10": 0.47, "rev-vdW-DF2": 0.5, "optB88-vdW": 0.6, "spread": "0.13 eV (28%)"}, "top_eV": {"r²SCAN+rVV10": -1.64, "rev-vdW-DF2": -1.28, "optB88-vdW": -1.19, "spread": "0.45 eV (27%)"}, "vibrations": "calculated", "log10_prefactor_per_second_at_400_C": 13.9}, "log10_rate_of_the_fastest_reaction_per_site_per_second": {"r²SCAN+rVV10": [5.5, 5.5, 5.4], "rev-vdW-DF2": [5.5, 5.5, 5.4], "optB88-vdW": [5.5, 5.5, 5.4], "spread": [0.0, 0.0, 0.0]}, "other_reactions": [{"equation": "HCOOH → O₂CH* + H*, by O–H scission"}]}, "Si₃N₄": {"cell": "1.16 nm², 105 atoms before the gas, 1×1 k-points and 540 eV", "whole_molecule": {"held_by": "1 hydrogen bond between its H and the face's N and 1 hydrogen bond between its O and the face's H", "shortest_distances_Å": {"its H to the face's N": 1.51, "its O to the face's H": 1.86}, "its_most_stretched_bond": "O–H, by 10%", "bader_charge_of_the_bound_molecule_e": -0.11, "binding_energy_eV": {"r²SCAN+rVV10": -1.02, "rev-vdW-DF2": -0.95, "optB88-vdW": -1.01, "HSE06-D3(BJ)": -1.04, "ωB97M-V": -0.91, "spread": "0.13 eV (13%)"}, "vibrations": "calculated", "desorption": {"log10_prefactor_per_second_at_400_C": 17.3, "log10_rate_constant_per_second": {"r²SCAN+rVV10": [8.3, 10.3, 11.6], "rev-vdW-DF2": [9.0, 10.9, 12.0], "optB88-vdW": [8.4, 10.4, 11.6], "HSE06-D3(BJ)": [8.1, 10.2, 11.5], "ωB97M-V": [9.4, 11.2, 12.3], "spread": [1.0, 0.8]}}}, "fastest_reaction_by_r²SCAN+rVV10_at_400_C": {"equation": "NH₂* + HCOOH → O₂CH* + NH₃", "sort": "condensation of its O–H with the face's N–H group", "lengths_at_its_top_Å": {"O–H, parting": 2.72, "H–N, forming": 1.01, "Si–O, forming": 1.72}, "barrier_eV": {"r²SCAN+rVV10": 0.91, "rev-vdW-DF2": 0.89, "optB88-vdW": 0.86, "HSE06-D3(BJ)": 1.0, "ωB97M-V": 0.86, "spread": "0.14 eV (15%)"}, "top_eV": {"r²SCAN+rVV10": -0.11, "rev-vdW-DF2": -0.06, "optB88-vdW": -0.16, "HSE06-D3(BJ)": -0.04, "ωB97M-V": -0.05, "spread": "0.12 eV (109%)"}, "reaction_energy_with_the_by_product_in_the_gas_eV": {"r²SCAN+rVV10": -0.45, "rev-vdW-DF2": -0.41, "optB88-vdW": -0.47, "ωB97M-V": -0.44}, "desorption_barrier_of_the_by_product_eV": {"r²SCAN+rVV10": 0.31, "rev-vdW-DF2": 0.27, "optB88-vdW": 0.32, "HSE06-D3(BJ)": 0.28, "ωB97M-V": 0.3, "spread": "0.05 eV (16%)"}, "vibrations": "calculated", "log10_prefactor_per_second_at_400_C": 13.6}, "log10_rate_of_the_fastest_reaction_per_site_per_second": {"rev-vdW-DF2": [1.0, 1.1, 1.2], "optB88-vdW": [2.0, 1.8, 1.8], "HSE06-D3(BJ)": [0.8, 0.9, 1.1], "ωB97M-V": [0.9, 1.0, 1.1]}, "other_reactions": [{"equation": "HCOOH → O₂CH* + H*, by O–H scission, opening one of the face's Si–N bonds", "doubts": ["Some of these results are doubtful; see the notes after them."], "notes_on_the_results": {"doubts": ["At 400 °C its product mostly falls back.", "Its saddle is very loose, or another motion's."]}}]}}, "inhibitor_layers": {"W(110)": {"form": "a layer of CHO₂ from HCOOH, held by O–W bonds (HCOOH → CHO₂* + ½ H₂)", "molecules_in_the_cell": 11, "molecules_per_nm2": 7.4, "height_Å": 3.8, "bonds_to_the_face": {"O–W": {"mean_Å": 2.08}}, "share_of_the_face_hidden_from_above": 0.95, "widest_opening_from_above_Å": 0.5, "widest_opening_with_one_missing_Å": 2.2, "energy_of_adding_the_first_eV": {"r²SCAN+rVV10": -2.18, "rev-vdW-DF2": -2.01, "optB88-vdW": -2.1, "spread": "0.17 eV (8%)"}, "loss_by_heat": {"equation": "CHO₂* → H* + CO₂", "doubts": ["Some of these results are doubtful; see the notes after them."], "vibrations": "calculated", "notes_on_the_results": {"doubts": ["A stretch of its way has no located saddle, and a higher one may lie there.", "The layer is crowded, in that its weakest molecule gains 0.9 eV less than a lone one in r²SCAN+rVV10. Any one molecule's loss can relieve that, so a fast loss may only thin the layer."]}}, "loss_by_H₂": {"equation": "CHO₂* + H₂ → HCOOH + H*", "doubts": ["Some of these results are doubtful; see the notes after them."], "note": "In r²SCAN+rVV10 its top is crossed far faster than this, and the rate is set by the escape of what leaves.", "vibrations": "calculated", "notes_on_the_results": {"doubts": ["A stretch of its way has no located saddle, and a higher one may lie there.", "The layer is crowded, in that its weakest molecule gains 0.9 eV less than a lone one in r²SCAN+rVV10. Any one molecule's loss can relieve that, so a fast loss may only thin the layer."]}}}, "Si₃N₄": {"form": "a layer of CHO₂ from HCOOH, held by O–Si bonds, in place of some of the face's NH₂ (HCOOH + NH₂* → CHO₂* + NH₃)", "molecules_in_the_cell": 5, "molecules_per_nm2": 4.3, "height_Å": 1.8, "bonds_to_the_face": {"O–Si": {"for_each_molecule": 1.0, "mean_Å": 1.68}}, "hydrogen_bonds": {"the face's N–H to its O": {"for_each_molecule": 0.4, "mean_Å": 2.24}}, "share_of_the_face_hidden_from_above": 0.56, "widest_opening_from_above_Å": 4.6, "widest_opening_with_one_missing_Å": 4.5, "face's_protons_left_in_the_cell": {"N–H": 5}, "energy_of_adding_the_first_eV": {"r²SCAN+rVV10": -0.73, "rev-vdW-DF2": -0.67, "optB88-vdW": -0.75, "HSE06-D3(BJ)": -0.67, "ωB97M-V": -0.74, "spread": "0.08 eV (11%)"}, "loss_by_heat": {"equation": "CHO₂* + H* → HCOOH", "doubts": ["Some of these results are doubtful; see the notes after them."], "vibrations": "calculated", "notes_on_the_results": {"doubts": ["Its energy rises all the way to its products, with no transition state.", "The layer is crowded, in that its weakest molecule gains 0.3 eV less than a lone one in r²SCAN+rVV10. Any one molecule's loss can relieve that, so a fast loss may only thin the layer."]}}, "loss_by_H₂": {"equation": "CHO₂* + H₂ → HCOOH + H*", "doubts": ["Some of these results are doubtful; see the notes after them."], "vibrations": "calculated", "notes_on_the_results": {"doubts": ["The layer is crowded, in that its weakest molecule gains 0.3 eV less than a lone one in r²SCAN+rVV10. Any one molecule's loss can relieve that, so a fast loss may only thin the layer."]}}}}, "precursor_on_a_full_layer": {"W(110)": {"note": "These take the layer as given, though r²SCAN+rVV10 doesn't show it to stay at 400 or 550 °C.", "cell": "1.48 nm², with 128 atoms in the slab and its layer, 2×2 k-points and a cutoff of 540 eV", "whole_molecule": {"held_by": "bonding of its Mo to an inhibitor's O", "shortest_distances_Å": {"its Mo to an inhibitor's O": 2.13}, "height_of_its_Mo_above_the_undisturbed_layer's_highest_heavy_atom_Å": 1.8, "bader_charge_of_the_bound_molecule_e": -0.59, "binding_energy_eV": {"r²SCAN+rVV10": -1.99, "rev-vdW-DF2": -1.68, "optB88-vdW": -1.89, "spread": "0.31 eV (16%)"}, "vibrations": "estimated", "desorption": {"log10_prefactor_per_second_at_400_C": 18.7, "log10_rate_constant_per_second": {"r²SCAN+rVV10": [0.2, 4.4, 7.0], "rev-vdW-DF2": [6.7, 8.8], "optB88-vdW": [5.2, 7.6]}}}, "fastest_reaction_by_r²SCAN+rVV10_at_400_C": {"equation": "[CHO₂]* + MoCl₅ → Cl* + [CHO₂]MoCl₄*, where the inhibitor's group is in square brackets", "doubts": ["Some of these results are doubtful; see the notes after them."], "sort": "an attack at the O that anchors the inhibitor, with a ligand going to the face's W", "lengths_at_its_top_Å": {"Mo–Cl, parting": 2.31, "Mo–O, forming": 2.67}, "barrier_eV": {"r²SCAN+rVV10": 1.53, "optB88-vdW": 1.44}, "top_eV": {"r²SCAN+rVV10": -0.46, "rev-vdW-DF2": -0.18, "optB88-vdW": -0.45, "spread": "0.28 eV (61%)"}, "reaction_energy_eV": {"r²SCAN+rVV10": -1.54, "rev-vdW-DF2": -1.14, "optB88-vdW": -1.33, "spread": "0.40 eV (26%)"}, "vibrations": "estimated", "log10_prefactor_per_second_at_400_C": 13.2, "notes_on_the_results": {"doubts": ["By r²SCAN+rVV10 at 400 °C its product mostly falls back, so its rate rests on the assumed further step, and would be higher if that is quicker."]}}, "log10_rate_of_the_fastest_reaction_per_site_per_second": {"r²SCAN+rVV10": [-3.9, -3.3, -5.1], "rev-vdW-DF2": [-4.9, -6.1, -7.5], "optB88-vdW": [-4.9, -4.7, -6.3], "spread": [1.0, 2.8, 2.4]}}, "Si₃N₄": {"cell": "1.16 nm², with 110 atoms in the slab and its layer, 1×1 k-points and a cutoff of 540 eV", "not_searched": ["The clean face's reaction MoCl₅ → MoCl₅*, with new covalent bonds wasn't searched here."], "whole_molecule": {"held_by": "bonding of its Mo to an inhibitor's O", "shortest_distances_Å": {"its Mo to an inhibitor's O": 2.19}, "height_of_its_Mo_above_the_undisturbed_layer's_highest_heavy_atom_Å": 1.0, "bader_charge_of_the_bound_molecule_e": -0.08, "binding_energy_eV": {"r²SCAN+rVV10": -1.09, "rev-vdW-DF2": -0.92, "optB88-vdW": -1.14, "HSE06-D3(BJ)": -1.16, "spread": "0.24 eV (22%)"}, "vibrations": "estimated", "desorption": {"log10_prefactor_per_second_at_400_C": 17.7, "log10_rate_constant_per_second": {"r²SCAN+rVV10": [7.1, 9.5, 10.9], "rev-vdW-DF2": [8.8, 10.8, 12.0], "optB88-vdW": [6.6, 9.1, 10.6], "HSE06-D3(BJ)": [6.4, 9.0, 10.5], "spread": [2.4, 1.8]}}}, "fastest_reaction_by_r²SCAN+rVV10_at_400_C": {"equation": "N–H* + MoCl₅ → N–MoCl₄* + HCl", "sort": "exchange of its Cl with the face's N–H", "lengths_at_its_top_Å": {"N–H, parting": 1.46, "H–Cl, forming": 1.47, "Mo–N, forming": 2.03}, "barrier_eV": {"r²SCAN+rVV10": 1.26, "rev-vdW-DF2": 1.18, "optB88-vdW": 1.17, "HSE06-D3(BJ)": 1.14, "spread": "0.12 eV (10%)"}, "top_eV": {"r²SCAN+rVV10": 0.17, "rev-vdW-DF2": 0.26, "optB88-vdW": 0.03, "HSE06-D3(BJ)": -0.02, "spread": "0.28 eV (165%)"}, "reaction_energy_with_the_by_product_in_the_gas_eV": {"r²SCAN+rVV10": -0.66, "rev-vdW-DF2": -0.54, "optB88-vdW": -0.76, "HSE06-D3(BJ)": -0.99, "spread": "0.45 eV (68%)"}, "desorption_barrier_of_the_by_product_eV": {"r²SCAN+rVV10": 0.35, "rev-vdW-DF2": 0.32, "optB88-vdW": 0.38, "HSE06-D3(BJ)": 0.38, "spread": "0.06 eV (17%)"}, "vibrations": "calculated and from the clean face and estimated", "log10_prefactor_per_second_at_400_C": 13.2}, "log10_rate_of_the_fastest_reaction_per_site_per_second": {"rev-vdW-DF2": [-2.8, -2.3, -2.0], "optB88-vdW": [-0.6, -0.6, -0.6], "HSE06-D3(BJ)": [-0.1, -0.3, -0.3]}, "other_reactions": [{"equation": "[CHO₂]* + MoCl₅ → Cl* + [CHO₂]MoCl₄, where the inhibitor's group is in square brackets", "doubts": ["Some of these results are doubtful; see the notes after them."], "r²SCAN+rVV10": {"reaction_energy_with_the_by_product_in_the_gas_eV": 0.06}, "notes_on_the_results": {"doubts": ["Its product is a lower form that another search met, perhaps at another place, and no path to that form was searched."]}}]}}, "precursor_on_a_layer_with_one_molecule_missing": {"W(110)": {"note": "These take the layer as given, though r²SCAN+rVV10 doesn't show it to stay at 400 or 550 °C.", "cell": "1.48 nm², with 124 atoms in the slab and its layer, 2×2 k-points and a cutoff of 540 eV", "not_searched": ["The products of scission of its Mo–Cl bond didn't keep their bonds as DFT relaxed them."], "whole_molecule": {"held_by": "bonding of its Cl to the face's W", "shortest_distances_Å": {"its Cl to the face's W": 2.46}, "height_of_its_Mo_above_the_undisturbed_layer's_highest_heavy_atom_Å": 2.5, "bader_charge_of_the_bound_molecule_e": -0.76, "binding_energy_eV": {"r²SCAN+rVV10": -2.3, "rev-vdW-DF2": -1.76, "optB88-vdW": -1.98, "spread": "0.54 eV (23%)"}, "vibrations": "estimated", "desorption": {"log10_prefactor_per_second_at_400_C": 18.7, "log10_rate_constant_per_second": {"r²SCAN+rVV10": [-2.8, 2.0, 5.0], "rev-vdW-DF2": [2.5, 6.1, 8.4], "optB88-vdW": [0.4, 4.5, 7.1], "spread": [5.3, 4.1, 3.4]}}}, "fastest_reaction_by_r²SCAN+rVV10_at_400_C": {"equation": "[CHO₂]* + MoCl₅ → Cl* + [CHO₂]MoCl₄*, where the inhibitor's group is in square brackets", "doubts": ["Some of these results are doubtful; see the notes after them."], "sort": "an attack at the O that anchors the inhibitor, with a ligand going to the face's W", "lengths_at_its_top_Å": {"Mo–Cl, parting": 3.01, "Mo–O, forming": 2.07}, "barrier_eV": {"r²SCAN+rVV10": 1.16, "rev-vdW-DF2": 1.1, "optB88-vdW": 1.08, "spread": "0.08 eV (7%)"}, "top_eV": {"r²SCAN+rVV10": -1.15, "rev-vdW-DF2": -0.66, "optB88-vdW": -0.9, "spread": "0.49 eV (43%)"}, "reaction_energy_eV": {"r²SCAN+rVV10": -1.95, "optB88-vdW": -1.66}, "vibrations": "estimated", "log10_prefactor_per_second_at_400_C": 13.2, "notes_on_the_results": {"doubts": ["By r²SCAN+rVV10 at 400 °C its product mostly falls back, so its rate rests on the assumed further step, and would be higher if that is quicker."]}}, "log10_rate_of_the_fastest_reaction_per_site_per_second": {"r²SCAN+rVV10": [-3.4, -2.6], "rev-vdW-DF2": [-2.6, -4.1, -6.0], "optB88-vdW": [-3.0, -2.9, -4.9]}}, "Si₃N₄": {"cell": "1.16 nm², with 109 atoms in the slab and its layer, 1×1 k-points and a cutoff of 540 eV", "not_searched": ["The clean face's reaction MoCl₅ → MoCl₅*, with new covalent bonds wasn't searched here."], "whole_molecule": {"held_by": "bonding of its Mo to an inhibitor's O and hydrogen bonding of its Cl to the face's H", "shortest_distances_Å": {"its Cl to the face's H": 2.5, "its Mo to an inhibitor's O": 2.18}, "height_of_its_Mo_above_the_undisturbed_layer's_highest_heavy_atom_Å": 1.2, "bader_charge_of_the_bound_molecule_e": -0.11, "binding_energy_eV": {"r²SCAN+rVV10": -1.28, "rev-vdW-DF2": -1.12, "optB88-vdW": -1.34, "HSE06-D3(BJ)": -1.35, "spread": "0.23 eV (18%)"}, "vibrations": "estimated", "desorption": {"log10_prefactor_per_second_at_400_C": 17.6, "log10_rate_constant_per_second": {"r²SCAN+rVV10": [5.3, 8.1, 9.8], "rev-vdW-DF2": [6.8, 9.2, 10.7], "optB88-vdW": [4.7, 7.6, 9.4], "HSE06-D3(BJ)": [4.6, 7.5, 9.3], "spread": [2.2, 1.7]}}}, "fastest_reaction_by_r²SCAN+rVV10_at_400_C": {"equation": "N–H* + MoCl₅ → N–MoCl₄* + HCl", "sort": "exchange of its Cl with the face's N–H", "lengths_at_its_top_Å": {"N–H, parting": 1.46, "Mo–Cl, parting": 2.87, "Mo–N, forming": 2.03}, "barrier_eV": {"r²SCAN+rVV10": 1.34, "rev-vdW-DF2": 1.29, "optB88-vdW": 1.29, "HSE06-D3(BJ)": 1.22, "spread": "0.12 eV (9%)"}, "top_eV": {"r²SCAN+rVV10": 0.06, "rev-vdW-DF2": 0.17, "optB88-vdW": -0.05, "HSE06-D3(BJ)": -0.13, "spread": "0.30 eV"}, "reaction_energy_with_the_by_product_in_the_gas_eV": {"r²SCAN+rVV10": -0.83, "rev-vdW-DF2": -0.69, "optB88-vdW": -0.9, "HSE06-D3(BJ)": -1.16, "spread": "0.47 eV (57%)"}, "desorption_barrier_of_the_by_product_eV": {"r²SCAN+rVV10": 0.4, "rev-vdW-DF2": 0.37, "optB88-vdW": 0.45}, "vibrations": "calculated and from the clean face and estimated", "log10_prefactor_per_second_at_400_C": 13.2}, "log10_rate_of_the_fastest_reaction_per_site_per_second": {"r²SCAN+rVV10": [-0.9, -0.8, -0.8], "optB88-vdW": [0.1, 0.0, -0.1], "HSE06-D3(BJ)": [0.8, 0.6, 0.4]}, "other_reactions": [{"equation": "[CHO₂]* + MoCl₅ → Cl* + [CHO₂]MoCl₄, where the inhibitor's group is in square brackets", "doubts": ["Some of these results are doubtful; see the notes after them."], "r²SCAN+rVV10": {"reaction_energy_with_the_by_product_in_the_gas_eV": -0.03}, "notes_on_the_results": {"doubts": ["Its saddle wasn't followed down to the reactants and the products.", "The surface without what leaves was built afresh from the undisturbed layer, which gave a lower form than the search's own. No path to that form was searched."]}}]}}, "comparison": {"about": "These are calculated steps on ideal slabs, and no forecast of whether or where a film grows, even where the methods agree. A rule that we built on such steps called 22 of 50 published cases of selective deposition rightly (44%), where always saying “no selectivity” gets 25. What follows comes from the same states as the rates above. The precursor's uptake is how often an empty site gains it for at least a second. Where the bound molecule stays that long, every collision is assumed to count, less any that a calculated saddle before that state turns back. Otherwise it's the collisions times the chance of its likeliest reaction that leaves its central atom there. It has a range where a product can fall back or carry that atom off, or where the whole molecule, if it ignored its neighbours, would fill most sites but leaves within a second, as the further step that uses that state up takes a second or no time. Where r²SCAN+rVV10 has a by-product leave within that second, its calculated exit is the further step, and gives no range. By our own criterion the inhibitor stays where a lone molecule takes the layer's form within 100 s at 100 Pa, and then can't return to the gas within a second. A form that loses an H to a metal, or an acidic one to a bare metallic nitride's N or a metal's adsorbed O (whose hop to the metal is assumed), stays instead unless it's over 0.2 eV uphill in free energy, with that H adsorbed or gone as H₂ at 0.1 Pa, and always where we lack the H's energy. The layer is then taken to be complete, unless heat removes one of its molecules, or takes one over the top of a scission on a metal (other than a β hydrogen's), within a second, which may only thin it, and the precursor then has no rate. Nor has it where a form that wouldn't last crosses such a top, or loses one of two fragments other than H, sooner than it returns to the gas. Otherwise, where no form stays the surface is taken to be clean, though a few molecules may still break there, and where only another form does, whose layer wasn't calculated, the precursor has no rate. A layer is full by our own cut-off on what a further molecule gains, and a missing molecule's site is as it was before the inhibitor came. Further bonds, cross-links and reactions of a molecule's leftover ligands are left out, and only a few sorts of loss were searched. A form that has given off a by-product is assumed not to return, though on a hydroxylated oxide it might, by taking a neighbouring OH's proton.", "the_inhibitor's_fate": {"W(110)": {"r²SCAN+rVV10": ["stays", "thins or decomposes", "thins or decomposes"], "optB88-vdW": ["stays", "thins or decomposes", "thins or decomposes"]}, "Si₃N₄": {"r²SCAN+rVV10": ["stays", "stays", "stays"], "rev-vdW-DF2": ["stays", "stays", "stays"], "optB88-vdW": ["stays", "stays", "stays"], "HSE06-D3(BJ)": ["stays", "stays", "stays"], "ωB97M-V": ["stays", "stays", "stays"]}}, "log10_of_the_precursor's_uptake_on_W(110)_over_that_on_Si₃N₄": {"without the inhibitor": {"r²SCAN+rVV10": [0.0, 0.1, 0.5], "rev-vdW-DF2": [0.0, 0.5, "0.4 to 1.4"], "optB88-vdW": [0.0, 0.0]}}, "at_400_C": {"without the inhibitor": "By r²SCAN+rVV10, on W(110) the precursor binds by 6.8 eV and stays, and is assumed to be taken up at every collision, which is an upper limit, as any barrier on its way in is left out. On Si₃N₄ the precursor is taken up by reacting (N–H* + MoCl₅ → N–MoCl₄* + HCl), at about 10^4 s⁻¹. On Si₃N₄ that uptake is an empty site's, but most sites hold the whole molecule, and so react at about 10^2 s⁻¹. Its calculated uptake is within tenfold on the two by all 3 methods. It's over 1 s⁻¹ on both by all 3 methods."}}, "run_times": {"about": "Measured hours of all the calculations that this pair draws on, most of which other records share. A card is a GPU.", "programs": ["dft", "dft", "PET-MAD-S 1.6.0", "simple-dftd3 1.7"], "r²SCAN+rVV10": {"core_hours": 1453.47}, "rev-vdW-DF2": {"core_hours": 168.73}, "optB88-vdW": {"core_hours": 168.02}, "HSE06-D3(BJ)": {"core_hours": 53.04, "card_hours": 0.12}, "ωB97M-V": {"core_hours": 51.99, "card_hours": 0.11}, "searches, and other runs": {"core_hours": 547.36, "card_hours": 0.29}}}